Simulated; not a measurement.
{"material": "amorphous Fe₈₂B₁₂Ta₆", "nominal_atomic_percent": {"B": 12.0, "Fe": 82.0, "Ta": 6.0}, "how_its_cells_were_made": "The learned potential PET-OMat-S 1.0 cooled 4 melts of about 100 atoms (starting temperature 2500 to 2700 K) at 69 to 74 K/ps, with its pressure corrected to DFT's, to 45% of their starting temperature, and then to 300 K in a few ps. VASP, in r²SCAN at one k-point, with collinear spin from a ferromagnetic start, then relaxed each glass's atoms and volume at 0 K. So fast a quench leaves more disorder than a real glass has, and the composition may really crystallise or unmix.", "cell": "Number 2 of 4. One cell's values scatter about the glass's.", "atoms_in_the_cell": {"B": 12, "Fe": 82, "Ta": 6}, "structure": {"method": "A learned potential's quench, relaxed in r²SCAN by VASP.", "cubic_cell_side_angstrom": 10.494, "positions_angstrom": {"B": [[1.43, 8.59, 8.56], [3.48, 5.91, 0.65], [10.08, 3.14, 3.05], [9.3, 5.51, 7.94], [3.43, 2.11, 4.77], [5.9, 6.21, 8.86], [8.62, 1.23, 6.02], [8.8, 7.06, 8.54], [4.86, 2.06, 1.61], [6.55, 4.06, 6.78], [2.68, 9.59, 7.67], [3.99, 3.23, 8.8]], "Fe": [[0.22, 0.99, 2.8], [7.66, 2.12, 9.6], [1.16, 1.17, 0.41], [1.86, 2.47, 8.69], [1.67, 5.26, 1.27], [7.38, 5.87, 7.44], [2.69, 8.35, 3.76], [9.08, 0.45, 7.86], [3.06, 2.75, 0.27], [9.36, 6.42, 3.97], [1.24, 6.89, 5.11], [3.11, 1.7, 2.67], [5.27, 7.66, 3.51], [6.06, 9.21, 5.5], [3.63, 9.05, 5.76], [7.42, 6.34, 10.36], [6.58, 0.07, 9.51], [4.01, 6.36, 5.3], [8.59, 9.5, 5.84], [3.08, 4.13, 4.07], [6.81, 6.95, 5.29], [2.83, 7.36, 7.43], [10.18, 6.28, 10.1], [0.58, 6.7, 7.8], [0.58, 3.71, 0.01], [5.33, 2.26, 10.13], [9.15, 0.26, 10.26], [5.56, 5.09, 3.57], [2.96, 9.43, 9.72], [8.81, 4.27, 9.83], [10.0, 2.17, 9.2], [2.39, 0.8, 6.51], [6.91, 0.49, 6.97], [4.54, 0.14, 0.59], [0.31, 2.3, 6.83], [2.06, 4.95, 6.31], [1.02, 9.06, 6.37], [1.32, 3.09, 2.12], [0.72, 4.89, 3.71], [9.2, 2.34, 1.22], [3.67, 1.01, 8.68], [7.02, 2.47, 5.49], [5.42, 6.34, 1.32], [5.61, 2.35, 7.66], [2.15, 10.05, 2.01], [8.31, 8.52, 10.15], [4.91, 0.98, 5.68], [9.42, 2.77, 4.94], [4.1, 4.1, 1.85], [8.67, 10.08, 1.98], [9.86, 8.8, 8.3], [9.23, 7.25, 6.25], [6.63, 4.17, 8.88], [4.66, 5.03, 7.49], [5.75, 8.4, 9.83], [2.21, 0.16, 4.32], [4.97, 3.8, 5.46], [6.84, 1.12, 1.53], [7.74, 8.54, 3.67], [7.36, 8.53, 7.82], [0.26, 4.24, 8.18], [5.3, 7.42, 7.2], [6.59, 8.77, 1.53], [7.56, 0.59, 4.11], [7.38, 6.22, 2.64], [0.97, 0.19, 8.54], [3.26, 6.18, 2.87], [8.44, 3.21, 7.39], [7.7, 4.8, 5.14], [5.55, 2.5, 3.5], [4.83, 9.65, 7.8], [10.45, 0.5, 5.34], [9.08, 7.56, 1.69], [0.91, 7.15, 2.33], [4.12, 6.92, 9.41], [1.34, 2.55, 4.62], [4.82, 4.73, 10.07], [1.91, 7.21, 10.11], [10.05, 4.91, 5.97], [3.25, 2.96, 6.81], [7.99, 3.4, 3.19], [9.52, 4.94, 1.71]], "Ta": [[2.43, 4.99, 9.09], [3.73, 8.2, 1.34], [10.44, 8.98, 3.77], [0.44, 9.02, 0.39], [4.83, 10.33, 3.27], [6.75, 3.91, 1.15]]}}, "density": {"method": "The volume that VASP's r²SCAN gave after the learned potential's quench.", "known_error": "Against 31 measured amorphous metals it was 3% high on average, and its root-mean-square error in a change was 9%.", "g_per_cm3": 8.33}}